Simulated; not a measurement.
{"formula": "ZnSe", "space_group": "P4_2/mnm", "property": "elastic stiffness", "method": {"name": "r²SCAN, from the stresses under strains of about 1% with the atoms relaxed, at 0 K", "program": "dft", "known_error": "In our tests of r²SCAN on semiconductors and insulators without moments, the bulk modulus was typically 6% from the measured one (167 crystals), and the shear modulus 4%, mostly too high (57)."}, "notes": ["The constants are the independent ones, in Voigt's notation, with x along a and y in the plane of a and b.", "The first three moduli are a polycrystal's, as Hill's means of Reuss's and Voigt's bounds, and they give the sound speeds and the Debye temperature. The hydrostatic bulk modulus is a single crystal's, in the limit of zero pressure. The minimum conductivity is Cahill's estimate of what vibrations alone would carry in the same solid fully disordered, at high temperature, and isn't the crystal's.", "An elastically stable crystal can still have unstable vibrations.", "The remaining notes are on the crystal's structure and ground state.", "The gap in r²SCAN is typically 20 to 30% too narrow, by our tests."], "caution": "Some of these results are doubtful; see the notes after them.", "structure": {"cell": {"a": 6.889, "c": 4.029}, "sites": [["Zn", "4f", 0.1737, 0.1737, 0], ["Se", "4g", 0.1872, 0.8128, 0]], "relaxed_in": "r²SCAN", "starting_structure": "a calculated one from the Alexandria database"}, "values": {"bulk_modulus_GPa": 57.6, "shear_modulus_GPa": 10.8, "young_modulus_GPa": 30.5, "poisson_ratio": 0.41, "elastically_stable": true, "elastic_constants_GPa": {"C11": 59.4, "C12": 58.3, "C13": 44.5, "C33": 116, "C44": 22.9, "C66": 20.2}, "density_g_per_cm3": 5.01, "hydrostatic_bulk_modulus_GPa": 56.5, "bulk_modulus_bounds_GPa": [56.5, 58.8], "shear_modulus_bounds_GPa": [2.6, 19.0], "universal_anisotropy_index": 32, "bulk_over_shear_modulus": 5.34, "young_moduli_along_x_y_z_GPa": [2.2, 2.2, 82.1], "linear_compressibilities_along_x_y_z_per_TPa": [7.37, 7.37, 2.97], "longitudinal_sound_speed_km_per_s": 3.79, "transverse_sound_speed_km_per_s": 1.47, "mean_sound_speed_km_per_s": 1.66, "debye_temperature_K": 172, "minimum_lattice_thermal_conductivity_W_per_m_K": 0.45}, "measured": ["Measured on ZnSe (F-43m): Debye temperature 276 K.", "Measured on ZnSe (sphalerite, F-43m): Debye temperature 278 K (0 K).", "Measured on ZnSe (F-43m): Poisson's ratio 0.28 (polycrystal, CVD).", "Measured on ZnSe (sphalerite, F-43m): Poisson's ratio 0.28 (CVD material).", "Measured on ZnSe (F-43m): Young's modulus 70.3 GPa (polycrystal, CVD).", "Measured on ZnSe (F-43m): Young's modulus 68.9 GPa (CVD material).", "Measured on ZnSe (F-43m): bulk modulus 62.4 GPa.", "Measured on ZnSe (F-43m): bulk modulus 59.5 GPa.", "Measured on ZnSe (F-43m): density 5.26 g/cm³ (theoretical density).", "Measured on ZnSe (zincblende, F-43m): density 5.27 g/cm³.", "Measured on ZnSe (F-43m): density 5.27 g/cm³ (300 K).", "Measured on ZnSe (F-43m): longitudinal speed of sound 4.37 km/s.", "Measured on ZnSe (F-43m): longitudinal speed of sound 4.27 km/s (298 K).", "Measured on ZnSe (F-43m): shear modulus 29.1 GPa.", "Measured on ZnSe (F-43m): shear modulus 29 GPa (polycrystal, 298 K).", "Measured on ZnSe (F-43m): transverse speed of sound 2.46 km/s."], "ground_state": {"method": "r²SCAN", "program": "dft", "energy_above_hull_meV_per_atom": 53, "magnetic_order": "none"}, "notes_on_the_results": {"notes": ["The crystal is so anisotropic that its polycrystal's shear modulus, and what follows from that, is only a rough guide. The stiffness against a strain in the proportions ε₁ = 1, ε₂ = −1 is so near zero that a small error could make the crystal unstable.", "With so soft a strain, the shear modulus, and all that follows from that, is rough.", "The remaining notes are on the crystal's structure and ground state.", "The crystal lies 53 meV per atom above another structure of this formula, a measured one (COD 9008857) in space group F-43m."]}, "run_times": {"this_property": ["r²SCAN relaxation in a fixed cell for the elastic constants, 5 runs (8 atoms, 90 k-points): from 8 s (3 steps) to 24 s (5 steps) on 4 vCPUs (Intel Xeon), summing to 81 s."]}}